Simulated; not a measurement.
{"title": "Sb in place of Ge, by its depth in H-covered Ge(110)", "sort": "surface segregation", "process": "epitaxy on Ge from the vapour, or its doping, pretreatment or contamination", "equation": "Sb (deep) + Ge (shallow) → Sb (shallow) + Ge (deep)", "surface": "H-covered Ge(110): unreconstructed. Each dangling bond bears H.", "series": [{"series": "surface segregation, as the dopant changes (crystal: Ge; face: (110); cover: H)", "what_changes": "the dopant", "here": "Sb"}, {"series": "surface segregation, as the crystal changes (dopant: Sb; face: (110); cover: H)", "what_changes": "the crystal", "here": "Ge"}, {"series": "surface segregation, as the face changes (dopant: Sb; crystal: Ge; cover: H)", "what_changes": "the face", "here": "(110)"}, {"series": "surface segregation, as the cover changes (dopant: Sb; crystal: Ge; face: (110))", "what_changes": "the cover", "here": "H"}], "method": {"slab": "The slab has 9 atomic layers, and was built at the bulk's r²SCAN+rVV10 lattice constants. Its lowest layer is held, as is the underside's ending of H. The top's reconstruction and cover were chosen, and weren't tested against others. The dopant was relaxed from the lattice's sites. No other form, such as an interstitial, was searched for. For this record DFT relaxed all but the 24 held atoms of the slab's 132 (Ge₁₀₇SbH₂₄), in a periodic cell of 12.00 by 11.31 Å at 90° (1.36 nm²) that is 32.5 Å high.", "dft": "Plane-wave PAW DFT in our DFT code, with a cutoff of 510 eV (around which the plane waves fade out), a 2×2 mesh of k-points shifted from Γ by 0.5 and 0.5 of a step, Gaussian smearing of 0.02 eV and a dipole correction. Each gas is one molecule in a box, at the same cutoff. Structures were converged on r²SCAN+rVV10's own forces, to 0.03 eV/Å unless a doubt says otherwise, by our optimiser, in which a learned potential only chooses the next point. Each energy is then a single point with a search for lower electronic states, magnetic ones included. The values in HSE06-D3(BJ), rev-vdW-DF2, RPBE and ωB97M-V are such single points on r²SCAN+rVV10's structures, and not those methods' own minima or saddles. RPBE has no dispersion term, so can put a state that dispersion binds, as it does a large adsorbed molecule, far too high. The values on a finer k-mesh are single points on the same structures.", "search": "Each slab was relaxed by DFT from the built lattice, with no search for rebuilt forms, so a lower form may exist.", "warnings": "The optimiser's points go through the program's interface for dynamics, which can warn of a trajectory's energy whenever the search jumps to an unrelated structure. A real change of electronic state at a given structure shows against its single point, and is then listed as a doubt."}, "known_errors": ["This sort of step missed our check against measurements. Against 6 measured segregation enthalpies on Si(001) and Ge(001), r²SCAN+rVV10 was off by 0.29 eV on average (53% of their mean size), and too low in 4. On the same structures the error was 0.30 eV (53%) in HSE06-D3(BJ), 0.26 eV (47%) in rev-vdW-DF2, 0.28 eV (51%) in RPBE. Of 9 differences over 0.3 eV between those cases, r²SCAN+rVV10 had the right sign in 8, and was off by 0.39 eV (72%) on average. The references are all one laboratory's, from growth that may not have reached equilibrium, and no compound was checked.", "On our structures, mostly of non-metals, VASP's single points repeated 133 of r²SCAN+rVV10's barriers to 0.008 eV on average (1% of their mean size), and 159 reaction energies to 0.012 eV (1%). A finer k-mesh moved such values by under 0.01 eV on average (under 1%), and by 0.17 eV at most.", "Segregation energies can depend more on the k-mesh than that average, where the dopant gives a carrier. A dopant can also give its carrier to the surface's own states, and its energy then needn't have levelled off by the deep reference's layer.", "Energies are electronic ones, extrapolated to no smearing, with no zero-point, thermal or entropy terms and no spin–orbit coupling. They hold for this slab and coverage, and the slab's size wasn't varied for this case."], "values": [{"quantity": "segregation energy to the top atomic layer", "definition": "The neutral slab's energy with the Sb atom there, less that with it in the sixth atomic layer, so it's negative where the shallower site is favoured. There is one Sb atom to 136 Å² of the face, so neither state is the dilute bulk's. In a covered site the Sb atom starts bonded to that site's H.", "eV": {"r²SCAN+rVV10": -0.12, "HSE06-D3(BJ)": -0.1, "rev-vdW-DF2": 0.07, "RPBE": 0.05, "r²SCAN+rVV10 on a finer k-mesh": -0.01}, "agreement": "The slab's 3 methods with dispersion disagree on the sign, and span 0.19 eV, or 158% of r²SCAN+rVV10's value. RPBE, without dispersion, has the opposite sign to r²SCAN+rVV10."}, {"quantity": "segregation energy to the second atomic layer", "definition": "As for the value before, at this site.", "eV": {"r²SCAN+rVV10": 0.08, "HSE06-D3(BJ)": 0.1, "rev-vdW-DF2": 0.07, "RPBE": 0.07, "r²SCAN+rVV10 on a finer k-mesh": 0.07}, "agreement": "The slab's 3 methods with dispersion agree on the sign, and span 0.03 eV. RPBE, without dispersion, has the same sign as r²SCAN+rVV10."}, {"quantity": "segregation energy to the third atomic layer", "definition": "As for the value before, at this site.", "eV": {"r²SCAN+rVV10": 0.02, "HSE06-D3(BJ)": 0.03, "rev-vdW-DF2": 0.03, "RPBE": 0.03, "r²SCAN+rVV10 on a finer k-mesh": 0.02}, "agreement": "The slab's 3 methods with dispersion agree on the sign, and span 0.01 eV."}, {"quantity": "segregation energy to the fourth atomic layer", "definition": "As for the value before, at this site.", "eV": {"r²SCAN+rVV10": 0.0, "HSE06-D3(BJ)": -0.01, "rev-vdW-DF2": 0.0, "RPBE": 0.0, "r²SCAN+rVV10 on a finer k-mesh": 0.0}, "agreement": "The slab's 3 methods with dispersion span 0.01 eV."}, {"quantity": "segregation energy to the top atomic layer, with that site's H gone to the gas as ½ H₂", "definition": "The energy of the slab with a bare Sb atom in its top layer and of half a H₂ molecule, less that of the wholly covered slab with the Sb atom in the sixth atomic layer.", "eV": {"r²SCAN+rVV10": -1.47, "HSE06-D3(BJ)": -1.52, "rev-vdW-DF2": -1.22, "RPBE": -1.27, "r²SCAN+rVV10 on a finer k-mesh": -1.35}, "agreement": "The slab's 3 methods with dispersion agree on the sign, and span 0.30 eV, or 20% of r²SCAN+rVV10's value. RPBE, without dispersion, has the same sign as r²SCAN+rVV10."}], "notes": ["HSE06-D3(BJ)'s values are less sure, since the program warned of the state “Sb in the second atomic layer”, the state “Sb in the third atomic layer”, the state “Sb in the fourth atomic layer” and the state “Sb in the sixth atomic layer” (gap may close)."], "states": {"about": "All of these are r²SCAN+rVV10's, unless a key names another method. An atom's number is its place in the cell, and a bonded neighbour is any atom within about 1.3 times the sum of the covalent radii, which at a saddle can be a mere contact. Bader's charges are left out where their basins were doubtful, and on a slab with covalent bonds between like atoms, where their signs can mislead. Löwdin's are on another scale, and are too positive by the electrons that their orbitals miss, as their mean shows. Atoms' moments are Hirshfeld's. A slab's gap and edges are those of the whole thin slab at its k-points, surface states and underside included, so they aren't the material's own. Those points omit Γ, so they can overstate even the slab's gap, and serve only to compare states. Where a molecule has no bound empty level, its LUMO is a state of its box. The dipole is the whole cell's, and is positive where its positive end is on top.", "each": [{"state": "Sb in the top atomic layer", "formula": "Ge₁₀₇SbH₂₄", "forms_relaxed_by_dft": 1, "bonded_neighbours_Å": {"Sb8": "H131 1.75, Ge4 2.64, Ge5 2.64, Ge20 3.09"}, "loewdin_charges_e": {"Sb8": 0.25, "mean of all atoms": 0.03}, "moments_muB": {"cell": 1.0, "Ge20": 0.35, "Sb8": 0.15, "H131": 0.12}, "gap_eV": {"r²SCAN+rVV10": 0.63, "HSE06-D3(BJ)": 0.9}, "band_edges_from_the_vacuum_eV": {"r²SCAN+rVV10": {"highest_filled": -4.63, "lowest_empty": -4.0}, "HSE06-D3(BJ)": {"highest_filled": -4.76, "lowest_empty": -3.86}}, "dipole_e_Å": -0.04, "positions_Å": "Ge4 1.94 4.15 23.27; Ge5 6.06 4.15 23.27; Sb8 4.00 5.64 23.96; Ge20 4.00 7.07 21.21; H131 4.00 4.97 25.57"}, {"state": "Sb in the second atomic layer", "formula": "Ge₁₀₇SbH₂₄", "forms_relaxed_by_dft": 1, "bonded_neighbours_Å": {"Sb20": "Ge23 2.64, Ge8 2.64, Ge22 2.64, Ge32 2.65"}, "loewdin_charges_e": {"Sb20": 0.34, "mean of all atoms": 0.03}, "moments_muB": {"cell": 0.69}, "gap_eV": {"r²SCAN+rVV10": 0.03, "HSE06-D3(BJ)": 0.09}, "dipole_e_Å": 0.29, "positions_Å": "Ge8 4.00 5.48 23.46; Sb20 4.00 7.05 21.34; Ge22 1.87 8.60 21.30; Ge23 6.14 8.60 21.30; Ge32 4.00 5.57 19.15"}, {"state": "Sb in the third atomic layer", "formula": "Ge₁₀₇SbH₂₄", "forms_relaxed_by_dft": 1, "bonded_neighbours_Å": {"Sb32": "Ge20 2.63, Ge29 2.63, Ge28 2.63, Ge44 2.64"}, "loewdin_charges_e": {"Sb32": 0.35, "mean of all atoms": 0.03}, "moments_muB": {"cell": 0.63}, "gap_eV": {"r²SCAN+rVV10": 0.02, "HSE06-D3(BJ)": 0.08}, "dipole_e_Å": 0.18, "positions_Å": "Ge20 4.00 7.17 21.46; Ge28 1.86 4.13 19.29; Ge29 6.14 4.13 19.29; Sb32 4.00 5.67 19.30; Ge44 4.00 7.17 17.13"}, {"state": "Sb in the fourth atomic layer", "formula": "Ge₁₀₇SbH₂₄", "forms_relaxed_by_dft": 1, "bonded_neighbours_Å": {"Sb44": "Ge46 2.63, Ge47 2.63, Ge32 2.63, Ge56 2.64"}, "loewdin_charges_e": {"Sb44": 0.36, "mean of all atoms": 0.03}, "moments_muB": {"cell": 0.53}, "gap_eV": {"r²SCAN+rVV10": 0.02, "HSE06-D3(BJ)": 0.08}, "dipole_e_Å": 0.09, "positions_Å": "Ge32 4.00 5.56 19.45; Sb44 4.00 7.06 17.29; Ge46 1.86 8.60 17.28; Ge47 6.14 8.60 17.28; Ge56 4.00 5.56 15.12"}, {"state": "Sb in the sixth atomic layer", "formula": "Ge₁₀₇SbH₂₄", "forms_relaxed_by_dft": 1, "bonded_neighbours_Å": {"Sb68": "Ge80 2.63, Ge70 2.63, Ge71 2.63, Ge56 2.63"}, "loewdin_charges_e": {"Sb68": 0.36, "mean of all atoms": 0.03}, "gap_eV": {"r²SCAN+rVV10": 0.02, "HSE06-D3(BJ)": 0.08}, "dipole_e_Å": -0.08, "positions_Å": "Ge56 4.00 5.56 15.44; Sb68 4.00 7.07 13.28; Ge70 1.86 8.60 13.27; Ge71 6.14 8.60 13.27; Ge80 4.00 5.56 11.12"}, {"state": "Sb in the top atomic layer, without that site's H", "formula": "Ge₁₀₇SbH₂₃", "forms_relaxed_by_dft": 1, "bonded_neighbours_Å": {"Sb8": "Ge5 2.63, Ge4 2.63, Ge20 2.65"}, "loewdin_charges_e": {"Sb8": 0.16, "mean of all atoms": 0.03}, "gap_eV": {"r²SCAN+rVV10": 1.44, "HSE06-D3(BJ)": 1.81}, "band_edges_from_the_vacuum_eV": {"r²SCAN+rVV10": {"highest_filled": -4.67, "lowest_empty": -3.22}, "HSE06-D3(BJ)": {"highest_filled": -4.82, "lowest_empty": -3.01}}, "dipole_e_Å": -0.01, "positions_Å": "Ge4 1.99 4.24 23.20; Ge5 6.01 4.24 23.20; Sb8 4.00 5.89 23.61; Ge20 4.00 7.07 21.24"}, {"state": "H₂ in the gas", "formula": "H₂", "bonded_neighbours_Å": {"H1": "H2 0.74"}, "loewdin_charges_e": {"H1": 0.04, "mean of all atoms": 0.04}, "homo_lumo_gap_eV": {"r²SCAN+rVV10": 10.91, "HSE06-D3(BJ)": 11.48}}]}, "run_times": ["r²SCAN+rVV10 relaxation in our DFT code, with the learned potential PET-MAD choosing the steps, 5 runs (132 atoms): 328 to 1,596 s each on 32 vCPUs (AMD EPYC, Intel Xeon).", "r²SCAN+rVV10 single point in our DFT code, with a search for lower electronic states, 5 runs (132 atoms): 258 to 715 s each on 32 vCPUs (AMD EPYC, AMD EPYC 9755, Intel Xeon).", "r²SCAN+rVV10 relaxation in our DFT code, with the learned potential PET-MAD choosing the steps (131 atoms): 155 s on 16 vCPUs (AMD EPYC).", "r²SCAN+rVV10 single point in our DFT code, with a search for lower electronic states (131 atoms): 909 s on 16 vCPUs (Intel Xeon).", "r²SCAN+rVV10 relaxation of a molecule in our DFT code, with the learned potential PET-MAD choosing the steps (2 atoms): 15 s on 8 vCPUs (AMD EPYC).", "r²SCAN+rVV10 single point of a molecule in our DFT code, with a search for lower electronic states, 2 runs (2 atoms): 18 to 20 s each on 8 vCPUs (AMD EPYC).", "rev-vdW-DF2 single point in our DFT code, with a search for lower electronic states, 5 runs (132 atoms): 276 to 596 s each on 32 vCPUs (Intel Xeon).", "RPBE single point in our DFT code, with a search for lower electronic states, 5 runs (132 atoms): 224 to 1,177 s each on 32 vCPUs (AMD EPYC, Intel Xeon).", "HSE06-D3(BJ) single point in our DFT code, with a search for lower electronic states, 5 runs (131 to 132 atoms): 40 to 54 s each on one H100.", "r²SCAN+rVV10 single point in our DFT code, with a search for lower electronic states, 6 runs (131 to 132 atoms): 488 to 989 s each on 60 vCPUs (AMD EPYC).", "HSE06-D3(BJ) single point in our DFT code, with a search for lower electronic states (132 atoms): 1,017 s on 60 vCPUs (AMD EPYC).", "rev-vdW-DF2 single point in our DFT code, with a search for lower electronic states (131 atoms): 256 s on 16 vCPUs (AMD EPYC).", "RPBE single point in our DFT code, with a search for lower electronic states (131 atoms): 297 s on 16 vCPUs (AMD EPYC).", "ωB97M-V single point in our DFT code, with a search for lower electronic states (131 atoms): 107 s on one H100.", "rev-vdW-DF2 single point of a molecule in our DFT code, with a search for lower electronic states (2 atoms): 9 s on 8 vCPUs (AMD EPYC).", "RPBE single point of a molecule in our DFT code, with a search for lower electronic states (2 atoms): 6 s on 8 vCPUs (AMD EPYC).", "HSE06-D3(BJ) single point of a molecule in our DFT code, with a search for lower electronic states (2 atoms): 9 s on 8 vCPUs (AMD EPYC).", "ωB97M-V single point of a molecule in our DFT code, with a search for lower electronic states (2 atoms): 22 s on 8 vCPUs (AMD EPYC)."]}